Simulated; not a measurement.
{"formula": "Cu2Ge(PO4)2(OH)2·4H2O", "space_group": "P2_1/c", "property": "relaxed structure and formation energy", "method": {"name": "r²SCAN", "program": "dft", "known_error": "On oxides and halides in our tests, it missed measured formation enthalpies by 0.07 eV per atom and volumes by 1% on average. Its competing phases and elements may have used any of our builds. Put on one zero, their energies agreed within 0.13 meV per atom in nine of ten, but about one magnetic run in fifty ended in another state."}, "notes": ["The hull is built from a list of measured and predicted phases of these elements, in the same method. Most of those were relaxed by a learned potential and then loosely by DFT, which in a few left the potential's cell as it was.", "In our tests the cohesive energies of 22 transition metals missed by 0.4 eV per atom on average, and a compound carries its elements' errors in proportion.", "The formation energy leaves out zero-point energy, which matters with so much hydrogen.", "A label such as H1 counts that element's sites, in the structure's order.", "Our list of phases has no other structure of this formula, so none was compared.", "r²SCAN can choose the wrong magnetic order, or give one to a crystal that really has none."], "caution": "Some of these results are doubtful; see the notes after them.", "values": {"formation_energy_eV_per_atom": -1.427, "energy_above_hull_meV_per_atom": 0, "cohesive_energy_eV_per_atom": 4.24, "band_gap_eV": 1.79, "gap_is_direct": true, "least_direct_gap_eV": 1.79, "density_g_per_cm3": 3.09, "volume_Å3_per_atom": 9.2, "magnetic_order": "antiferromagnetic", "kind_of_order_is_decided_in_this_method": false, "net_moment_μB_per_formula_unit": 0.0, "dimensions_of_bonding": 3, "is_polar": false, "nearest_neighbours_Å": {"H–O": 0.97, "P–O": 1.53, "Ge–O": 1.86, "Cu–O": 1.95}, "neighbours": {"Cu": "6 O (4 at 1.95 to 1.97 and 2 at 2.38 to 2.62 Å) [CuO₆ octahedron, uneven bonds, angles 80 to 98°]", "Ge": "6 O (2 at 1.86, 2 at 1.89 and 2 at 1.91 Å) [GeO₆ octahedron, angles 87 to 93°]", "H1 and H2": "1 O at 0.97 Å, facing 1 O at 1.93 to 1.96 Å (O–H···O 147 to 170°)", "H3 and H4": "1 O at 0.98 to 0.99 Å, facing 1 O at 1.70 Å (O–H···O 163 to 171°)", "H5": "1 O at 0.97 Å, facing 1 O at 2.73 Å (O–H···O 136°, beyond van der Waals contact)", "P": "4 O (2 at 1.53 and 2 at 1.55 Å)", "O1": "2 H at 0.97 and 0.99 Å (104° apart) and 1 Cu at 1.96 Å", "O2": "1 H at 0.98 Å, 1 Ge at 1.86 Å and 1 Cu at 1.95 Å (Ge–O–Cu 134°)", "O3 and O5": "1 P at 1.55 Å and 1 Ge at 1.89 to 1.91 Å (P–O–Ge 132 to 136°)", "O4": "2 H at 0.97 Å (105° apart) and 2 Cu at 2.38 and 2.62 Å (Cu–O–Cu 117°)", "O6 and O7": "1 P at 1.53 Å and 1 Cu at 1.95 to 1.97 Å (P–O–Cu 125 to 129°)"}, "shortest_distances_of_other_pairs_Å": {"Cu–Ge": 3.51}, "lowest_mixture_of_other_formulas": [{"formula": "H2O", "space_group": "Cmc2_1", "share_of_atoms": 0.434, "formation_energy_eV_per_atom": -1.045, "structure_is_from": "the Materials Project"}, {"formula": "Ge(PO4)(OH)", "space_group": "P2_1/c", "share_of_atoms": 0.276, "formation_energy_eV_per_atom": -1.929, "structure_is_by_analogy": true}, {"formula": "Cu9O2(PO4)4(OH)2", "space_group": "P-1", "share_of_atoms": 0.241, "formation_energy_eV_per_atom": -1.475, "structure_is_from": "the Materials Project"}, {"formula": "CuHPO4", "space_group": "R-3", "share_of_atoms": 0.048, "formation_energy_eV_per_atom": -1.654, "structure_is_from": "the Materials Project"}], "energy_above_that_mixture_meV_per_atom": -5}, "measured": ["Measured: volume 9.24 Å³/atom (291 K, diffraction)."], "structure": {"cell": {"a": 5.088, "b": 8.466, "c": 13.275, "beta": 111.08}, "sites": [["Cu", "4e", 0.0296, 0.0531, 0.2663], ["Ge", "2a", 0, 0, 0], ["H", "4e", 0.0075, 0.1308, 0.4413], ["H", "4e", 0.2661, 0.7355, 0.8861], ["H", "4e", 0.2971, 0.5828, 0.1294], ["H", "4e", 0.353, 0.0418, 0.1689], ["H", "4e", 0.4563, 0.7002, 0.8211], ["P", "4e", 0.3989, 0.173, 0.901], ["O", "4e", 0.0978, 0.5513, 0.1106], ["O", "4e", 0.1506, 0.0665, 0.1427], ["O", "4e", 0.1979, 0.1681, 0.9652], ["O", "4e", 0.2633, 0.6939, 0.8173], ["O", "4e", 0.2965, 0.6485, 0.5173], ["O", "4e", 0.3314, 0.0441, 0.8151], ["O", "4e", 0.3813, 0.1604, 0.354]], "relaxed_in": "r²SCAN", "before_relaxation": {"source": "a calculated one from the Materials Project", "space_group": "P2_1/c", "cell": {"a": 5.141, "b": 8.694, "c": 13.49, "beta": 111.83}, "sites": [["Cu", "4e", 0.0318, 0.0554, 0.2659], ["Ge", "2a", 0, 0, 0], ["H", "4e", 0.0074, 0.1466, 0.4347], ["H", "4e", 0.1964, 0.7274, 0.8861], ["H", "4e", 0.3006, 0.5946, 0.133], ["H", "4e", 0.3574, 0.0429, 0.1687], ["H", "4e", 0.4534, 0.6945, 0.8572], ["P", "4e", 0.3985, 0.1696, 0.9001], ["O", "4e", 0.0995, 0.5631, 0.1127], ["O", "4e", 0.1536, 0.0684, 0.1425], ["O", "4e", 0.201, 0.1672, 0.9648], ["O", "4e", 0.2501, 0.6857, 0.8287], ["O", "4e", 0.2934, 0.6478, 0.5191], ["O", "4e", 0.3304, 0.0399, 0.8166], ["O", "4e", 0.3807, 0.1671, 0.3527]]}}, "notes_on_the_results": {"notes": ["DFT reaches this structure both by itself and after a learned potential has taken the relaxation's first steps. No distortion of lower symmetry was looked for, except any that an order of spins or orbitals brings, so the crystal may be unstable against one.", "The lowest orders that were compared lie within 1 meV per magnetic atom of each other, so in this method the crystal would order only below about 10 K, if at all, unless other pairs of spins couple more strongly.", "Through its 6 O, Cu shares corners with 2 Cu (Cu–O–Cu 117°), 1 Ge and 2 P. Through its 6 O, Ge shares corners with 2 Cu and 4 P. Through its 4 O, P shares corners with 2 Cu and 2 Ge.", "The formation energy is relative to fcc Cu, diamond Ge, H₂ molecules, black P (measured enthalpies usually start from red P or else from white P, which lies higher) and O₂ molecules.", "The relaxed crystal is itself among the listed phases, one from the Materials Project, and the Materials Project or the COD lists a sample in its space group.", "The magnetic order is undecided, since the lowest states are too close to rank with confidence.", "The gap depends on the order: in r²SCAN and on the same k-points, another state, with a net moment of 1.0 μB per formula unit, has a gap that is 0.23 eV narrower.", "The band gap is direct, at the zone-boundary point k = (0.5, 0, 0). The conduction bands are as low at the zone-boundary point k = (0.5, 0.5, 0), to within 0.01 eV. Here k is in the reciprocal axes of the conventional cell.", "Without a U, the gap in r²SCAN of a compound with moments on an open d shell can be several times too narrow."]}, "run_times": {"relaxation_and_ground_state": ["The learned potential PET-MAD, first guess at the structure, which DFT may not use (58 atoms): 24 s on 4 vCPUs (AMD EPYC).", "r²SCAN single point, 23 runs: from 8 s (58 atoms, 24 k-points, light settings) to 94 s (58 atoms, 72 k-points, spin-polarised) on 16 vCPUs (AMD EPYC), summing to 9.2 min.", "r²SCAN relaxation, 2 runs (58 atoms, spin-polarised): 31 s (12 k-points, 9 steps) and 37 s (24 k-points, 8 steps) on 16 vCPUs (AMD EPYC).", "r²SCAN single point with band energies, 2 runs (58 atoms, 72 k-points, spin-polarised): 79 s (bands at 19 k-points) and 2.4 min (bands at 55 k-points) on 16 vCPUs (AMD EPYC).", "Together these used 3.8 vCPU-hours."]}}